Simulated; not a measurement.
{"formula": "Ca5Cu2N4", "space_group": "P4/ncc", "property": "Bader charges", "method": {"name": "r²SCAN, with Bader's analysis of the density", "program": "our DFT code", "known_error": "In our tests on over 100 crystals, our DFT code's and VASP's mean charges of an element differed by 0.01 e in the median, and by about 0.3 e at most, in perchlorates, where our DFT code's match a calculation with all the electrons."}, "notes": ["Sites are numbered by element in the order of the structure's list, and are given only where an element's atoms differ by 0.05 e or more.", "A Bader charge is not an oxidation state: in a salt it's usually smaller, and in an alloy it also counts how the atoms share the space.", "Our own script averages the atoms' charges, and gives any maximum of the density on a bond between two like atoms of a non-metal or metalloid to those atoms."], "values": {"mean_charges_e": {"Ca": 1.42, "Cu": 0.03, "N": -1.8}, "charges_of_unlike_sites_e": {"Ca1": 1.48, "Ca2": 1.41}, "mean_basin_volumes_Å3": {"Ca": 14.4, "Cu": 23.3, "N": 19.3}}, "structure": {"origin_choice": 2, "cell": {"a": 7.968, "c": 12.321}, "sites": [["Ca", "4c", 0.25, 0.25, 0.1386], ["Ca", "16g", 0.078, 0.6331, 0.0899], ["Cu", "8f", 0.0924, 0.9076, 0.25], ["N", "16g", 0.052, 0.6365, 0.895]], "relaxed_in": "r²SCAN", "starting_structure": "a calculated one from the Materials Project"}, "ground_state": {"method": "r²SCAN", "program": "our DFT code", "energy_above_hull_meV_per_atom": 0, "magnetic_order": "none"}, "notes_on_the_results": {"notes": ["The remaining notes are on the crystal's structure and ground state.", "At its size, the gap in r²SCAN is typically 20 to 40% too narrow, by our tests, and can be under half the real one."]}, "run_times": {"this_property": ["Our DFT code, r²SCAN single point with Bader charges (44 atoms, 75 k-points): 21 s on 16 vCPUs (AMD EPYC)."]}}